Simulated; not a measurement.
{"formula": "Ba3Mg3Al8", "space_group": "Immm", "property": "Bader charges", "method": {"name": "r²SCAN, with Bader's analysis of the density", "program": "our DFT code", "known_error": "In our tests on over 100 crystals, our DFT code's and VASP's mean charges of an element differed by 0.01 e in the median, and by about 0.3 e at most, in perchlorates, where our DFT code's match a calculation with all the electrons."}, "notes": ["Sites are numbered by element in the order of the structure's list, and are given only where an element's atoms differ by 0.05 e or more.", "A Bader charge is not an oxidation state: in a salt it's usually smaller, and in an alloy it also counts how the atoms share the space.", "Our own script averages the atoms' charges, and gives any maximum of the density on a bond between two like atoms of a non-metal or metalloid to those atoms.", "Electrons between the atoms, as in an electride, count as an atom's unless the density has a maximum there."], "structure": {"cell": {"a": 4.714, "b": 10.463, "c": 14.448}, "sites": [["Ba", "2a", 0, 0, 0], ["Ba", "4i", 0, 0, 0.3048], ["Mg", "2d", 0.5, 0, 0.5], ["Mg", "4h", 0, 0.2066, 0.5], ["Al", "8l", 0, 0.2679, 0.1545], ["Al", "8l", 0, 0.3664, 0.3352]], "relaxed_in": "r²SCAN", "starting_structure": "a calculated one from the Alexandria database"}, "values": {"mean_charges_e": {"Ba": 1.07, "Mg": 0.88, "Al": -0.73}, "charges_of_unlike_sites_e": {"Ba1": 1.15, "Ba2": 1.03, "Mg1": 0.66, "Mg2": 0.99, "Al1": -0.77, "Al2": -0.69}, "mean_basin_volumes_Å3": {"Ba": 27.4, "Mg": 15.0, "Al": 28.7}}, "ground_state": {"method": "r²SCAN", "program": "our DFT code", "energy_above_hull_meV_per_atom": 40, "magnetic_order": "none"}, "run_times": {"this_property": ["Our DFT code, r²SCAN single point with Bader charges (14 atoms, 288 k-points): 12 s on 16 vCPUs (AMD EPYC)."]}}